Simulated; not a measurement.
{"formula": "Sr2MgSb2", "space_group": "Cmc2_1", "property": "quasiparticle band gap", "method": {"name": "G₀W₀ from r²SCAN, without phonons or spin–orbit coupling, but for the values that name the coupling", "program": "dft", "known_error": "In our tests on 16 semiconductors with heavy atoms, none an oxide, G₀W₀ from r²SCAN missed the measured band gap by 0.2 eV on average without spin–orbit coupling, and by 0.13 with it."}, "notes": ["For the gap with spin–orbit coupling, each band edge is moved as the coupling moves it in r²SCAN.", "The DFT code gives the quasiparticle levels, and our own scripts extrapolate them in plane waves and k-points and interpolate them onto a denser mesh of k-points.", "Coordinates of k are in the reciprocal axes of the conventional cell."], "values": {"band_gap_eV": 1.78, "gap_type": "indirect", "valence_top_at": "Γ", "conduction_bottom_at": "zone-boundary point k = (0, 1, 0)", "least_direct_gap_eV": 2.01, "least_direct_gap_at": "zone-boundary point k = (0, 1, 0)", "numerical_error_eV": 0.06, "quasiparticle_weight_at_valence_top": 0.77, "quasiparticle_weight_at_conduction_bottom": 0.78, "gap_between_the_same_states_in_r²SCAN_eV": 1.2, "gap_between_the_same_states_with_bare_exchange_eV": 5.7, "band_gap_with_spin_orbit_eV": 1.62, "least_direct_gap_with_spin_orbit_eV": 1.9}, "structure": {"cell": {"a": 4.766, "b": 17.834, "c": 7.938}, "sites": [["Sr", "4a", 0, 0.0293, 0], ["Sr", "4a", 0, 0.2027, 0.3264], ["Mg", "4a", 0, 0.4051, 0.1545], ["Sb", "4a", 0, 0.1713, 0.7423], ["Sb", "4a", 0, 0.4364, 0.7891]], "relaxed_in": "r²SCAN+rVV10", "starting_structure": "a calculated one, made by putting other elements into a structure from the Materials Project or the Crystallography Open Database and relaxing it with the learned potential PET-OMat"}, "ground_state": {"method": "r²SCAN+rVV10", "program": "dft", "energy_above_hull_meV_per_atom": 0, "band_gap_eV": 1.17, "band_gap_with_spin_orbit_eV": 1.01, "magnetic_order": "none"}, "notes_on_the_results": {"notes": ["G₀W₀ starts from r²SCAN without rVV10, whose gap on this structure is 1.20 eV.", "On 48 k-points, with the screening and the empty bands cut off at 100 eV, G₀W₀'s gap is an unconverged 1.66 eV. Extrapolating the mesh, from 12 and 48 points, changes that by +0.01 eV. Extrapolating the basis, by runs with harder PAW files and cutoffs of up to 260 eV on a coarser mesh, and by a remainder that is fitted to higher cutoffs in small cells, changes it by +0.11 eV. The numerical error is about ±0.06 eV, mostly from the basis."]}, "run_times": {"this_property": ["G₀W₀@r²SCAN quasiparticle energies with their ground state, 3 runs (10 atoms): from 23 s (4 k-points, 826 bands, 100 eV screening cutoff) to 73 s (12 k-points, 826 bands, 100 eV screening cutoff) on 4 vCPUs (Intel Xeon), summing to 2.5 min.", "G₀W₀@r²SCAN quasiparticle energies with their ground state, 2 runs (10 atoms): 16 s (4 k-points, 1,696 bands, 165 eV screening cutoff) and 59 s (48 k-points, 826 bands, 100 eV screening cutoff) on 16 vCPUs (AMD EPYC).", "G₀W₀@r²SCAN quasiparticle energies with their ground state (10 atoms, 4 k-points, 3,284 bands, 260 eV screening cutoff): 70 s on 60 vCPUs (AMD EPYC).", "r²SCAN+rVV10 single point with band energies, 2 runs (10 atoms, 36 k-points): 12 s (bands at 2 k-points) and 17 s (bands at 11 k-points) on 4 vCPUs (Intel Xeon).", "r²SCAN single point, 2 runs (10 atoms): 13 s (36 k-points) and 25 s (144 k-points) on 4 vCPUs (AMD EPYC).", "r²SCAN single point with band energies, 3 runs (10 atoms, 36 k-points): from 17 s (bands at 11 k-points) to 43 s (bands at 62 k-points) on 4 vCPUs (AMD EPYC), summing to 80 s.", "r²SCAN+SOC single point with band energies (10 atoms, 36 k-points, with a search for the band edges over many further k-points): 30 s on 16 vCPUs (Intel Xeon).", "r²SCAN single point with band energies (10 atoms, 36 k-points, bands at 2 k-points): 7 s on 4 vCPUs (AMD EPYC).", "Together these used 2.0 vCPU-hours."]}}